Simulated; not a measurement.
{"series": "A metal's adatom takes a ligand from the terrace and desorbs (the metal and its face: Co on Co(0001); the atoms of that element that it already has: 1; its other ligands, which are O atoms: 0; the atoms of that element on the cell's terrace: 4)", "what_changes": "the element that it takes", "about": "These values are gathered from the members' own records, and the series may have further members that aren't given here. A pair of members is compared in the methods that have both. The methods disagree on it if two put it in opposite orders, each by more than any stated margin, and it's otherwise too close to tell if one is within that margin. Signs are counted likewise. A percentage is null where the mean size is within the margin. Agreement between methods doesn't show that they're right.", "quantities": [{"quantity": "the barrier to the ligand's uptake, from the lowest earlier minimum, in eV"}, {"quantity": "the reaction energy of the ligand's uptake, to the lowest adsorbed product found, in eV", "methods_and_checks": ["Plane-wave PAW DFT on slabs in the DFT code, with no zero-point terms. A learned potential proposed the structures, r²SCAN+rVV10 converged them, and any other method is a single point on those. This sort of step hasn't been checked against measurements. In a related check of 14 measured bonds of H, O, Cl and I atoms to metals, r²SCAN+rVV10 overbound by a mean 12% (28% in the four with a halogen), where RPBE erred by 5%. The methods' agreement is therefore also counted without them."], "agreement": {"margin": 0.03, "rev-vdW-DF2 against r²SCAN+rVV10": {"on_each_pair's_order": {"agree": 6, "disagree": 0}, "mean_difference": -0.085, "mean_absolute_difference_as_percent_of_the_mean_size": 64.6}, "RPBE against r²SCAN+rVV10": {"on_each_pair's_order": {"agree": 5, "disagree": 0, "too_close_to_tell": 1}, "mean_difference": 0.045, "mean_absolute_difference_as_percent_of_the_mean_size": 52.5}}}, {"quantity": "the desorption energy of the lowest adsorbed product found, in eV", "methods_and_checks": ["Plane-wave PAW DFT on slabs in the DFT code, with no zero-point terms. A learned potential proposed the structures, r²SCAN+rVV10 converged them, and any other method is a single point on those. This sort of step hasn't been checked against measurements. In a related check of 14 measured bonds of H, O, Cl and I atoms to metals, r²SCAN+rVV10 overbound by a mean 12% (28% in the four with a halogen), where RPBE erred by 5%. The methods' agreement is therefore also counted without them."], "agreement": {"margin": 0.03, "all methods but RPBE": {"on_each_pair's_order": {"agree": 5, "disagree": 1}}, "all methods": {"on_each_pair's_order": {"agree": 2, "disagree": 3, "too_close_to_tell": 1}}, "rev-vdW-DF2 against r²SCAN+rVV10": {"on_each_pair's_order": {"agree": 5, "disagree": 1}, "mean_difference": 0.105, "mean_absolute_difference_as_percent_of_the_mean_size": 3.8}, "RPBE against r²SCAN+rVV10": {"on_each_pair's_order": {"agree": 2, "disagree": 3, "too_close_to_tell": 1}, "mean_difference": -1.36, "mean_absolute_difference_as_percent_of_the_mean_size": 45.1}}}, {"quantity": "the reaction energy, to the product in the gas, in eV", "methods_and_checks": ["Plane-wave PAW DFT on slabs in the DFT code, with no zero-point terms. A learned potential proposed the structures, r²SCAN+rVV10 converged them, and any other method is a single point on those. This sort of step hasn't been checked against measurements. In a related check of 14 measured bonds of H, O, Cl and I atoms to metals, r²SCAN+rVV10 overbound by a mean 12% (28% in the four with a halogen), where RPBE erred by 5%. The methods' agreement is therefore also counted without them."], "agreement": {"margin": 0.03, "all methods but RPBE": {"on_each_pair's_order": {"agree": 4, "disagree": 2}}, "all methods": {"on_each_pair's_order": {"agree": 4, "disagree": 2}}, "rev-vdW-DF2 against r²SCAN+rVV10": {"on_each_pair's_order": {"agree": 4, "disagree": 2}, "mean_difference": 0.015, "mean_absolute_difference_as_percent_of_the_mean_size": 5.9}, "RPBE against r²SCAN+rVV10": {"on_each_pair's_order": {"agree": 5, "disagree": 0, "too_close_to_tell": 1}, "mean_difference": -1.32, "mean_absolute_difference_as_percent_of_the_mean_size": 46.0}}}]}